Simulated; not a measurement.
{"formula": "Zr5Al2Sb", "space_group": "I4/mcm", "property": "optical response and colour of a metal", "method": {"name": "r²SCAN", "program": "dft", "known_error": "In our tests on 21 metals, its reflectance near 633 nm missed the measured one by 4 percentage points in the median, but by 19 to 28 in copper, TiN and AuAl₂, and in an earlier test by 38 in VN."}, "notes": ["The spectrum is that of independent particles, without local fields or spin–orbit coupling. The free electrons' damping isn't calculated, but taken as 0.1 eV. The transitions between bands are smeared by 0.1 eV, and their lifetimes, which would smooth peaks and dips, are left out.", "A reflectance is a flat surface's at normal incidence, and the colour is that of its mirror reflection in daylight. They and ε are means over polarisations. The film is free-standing and has that mean ε, and the sunlight is AM1.5G. The sphere is far smaller than the wavelength, and a value for a range is a mean over photon energy.", "The lowest plasmon is taken as the first energy at which ε₁ rises through zero with an ε₂ under 2, or under 5 if that zero is sharp. The strongest peak of energy loss can lie far higher. Over 8 eV ε₁ often grazes zero, so the plasmon can be many eV wide, and another zero could have counted. Its energy hasn't been tested against measurement."], "values": {"unscreened_plasma_energy_of_free_electrons_eV": 2.39, "least_unscreened_plasma_energy_over_polarisations_eV": 2.06, "polarisation_of_plasmon_and_onset": "across c", "lowest_plasmon_eV": 16.35, "interband_onset_eV": null, "reflectance_percent": {"450 nm": 44, "550 nm": 46, "633 nm": 47, "650 nm": 47}, "permittivity_at_633_nm": {"ε1": 2.8, "ε2": 16}, "interband_ε2": {"0.5 eV": 67, "0.75 eV": 47, "1 eV": 30, "1.25 eV": 21, "1.5 eV": 17, "2 eV": 16, "3 eV": 12, "5 eV": 8.6}, "colour_CIELAB": {"L*": 74, "a*": 0, "b*": 3, "C*": 3}, "sunlight_absorbed_by_an_opaque_piece_percent": 47, "daylight_through_a_10_nm_film_percent": 29, "width_of_hyperbolic_range_eV": 0.0, "absorption_of_a_small_sphere_in_water_um2_per_um3": {"400 to 700 nm": 16, "700 to 1350 nm": 6.9}, "mean_interband_ε2_from_800_to_2500_nm": 35}, "structure": {"cell": {"a": 7.342, "c": 12.586}, "sites": [["Zr", "4c", 0, 0, 0], ["Zr", "16l", 0.1604, 0.6604, 0.1514], ["Al", "8h", 0.3684, 0.8684, 0], ["Sb", "4a", 0, 0, 0.25]], "relaxed_in": "r²SCAN", "starting_structure": "a calculated one from the Alexandria database"}, "ground_state": {"method": "r²SCAN", "program": "dft", "energy_above_hull_meV_per_atom": 43, "magnetic_order": "none"}, "notes_on_the_results": {"notes": ["The free electrons' plasma energy is 2.39 eV (2.5 across c and 2.1 along c). The plasmon is given for light polarised across c, where the crystal conducts best. That polarisation's ε₁ first rises through zero at 1.70 eV, but with an ε₂ of 13 that is too damped to count as a plasmon. The lowest zero that is sharp, or has little loss, is the plasmon at 16.35 eV.", "For light polarised across c, the ε₂ of the transitions between bands is already over 1 at 0.3 eV, the lowest energy that is looked at, so no onset is given. A clear window, in which it stays under 1 just above the plasmon, is looked for only where the plasmon lies under 5 eV.", "At 633 nm, depending on the polarisation, it reflects 45% across c and 50% along c, a contrast of 6 points by the unrounded values.", "The absorption of a small sphere of it in water has no strong, clear peak between 0.5 and 5 eV, but rises to 55 μm² per μm³ by 5 eV. The sphere's plasmon needs ε₁ near −3.5 and a small ε₂.", "From 5.28 eV to 6.00 eV, ε₁ is negative for one polarisation and positive for another, and that is the widest of several such stretches. But to count as hyperbolic it has to be larger in size than ε₂ in both, and no such range is 0.05 eV wide. Within that stretch it comes nearest at 5.68 eV, where ε is 0.56 + 7.2i across c and −0.52 + 6.9i along c."]}, "run_times": {"this_property": ["r²SCAN single point with independent-particle optics (16 atoms, 200 k-points, 100-point k-mesh for the optics, 229 bands, k·p interpolation between the k-points): 2.4 min on 4 vCPUs (AMD EPYC)."]}}